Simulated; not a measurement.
{"formula": "SrPO3F", "space_group": "P2_1/c", "property": "phonon spectrum", "method": {"name": "harmonic phonons by finite displacements in r²SCAN", "program": "The DFT code for the forces and phonopy 4.13 for the interpolation, with our own scripts for the force constants and sums", "known_error": "In our tests of r²SCAN on insulators without moments, the highest optical frequency at Γ, without any longitudinal shift, was typically 1.3% from the measured one (91 crystals) and the entropy at 298 K 1.2% (62), with nine in ten within about 6 and 4%, but one soft polar mode was 30% too low."}, "notes": ["The force constants are from frozen waves at 8 distinct wavevectors, on a superlattice that is at least 13 Å across.", "The LO–TO splitting is from Born charges and ε∞ found by perturbation theory with r²SCAN.", "The optical frequencies at Γ are without the shift of the longitudinal modes.", "The sums over the modes are given whether or not the crystal survives to each temperature, and leave out anharmonicity and thermal expansion.", "An instability between the calculated wavevectors could be missed, as could a weak one to a uniform strain.", "The Debye temperature is that of a Debye spectrum with the same mean frequency, and can lie far from the usual one, which rests on the sound waves.", "The dispersion's lines are in the reciprocal axes of the conventional cell, and run from Γ up to the wave that doubles the primitive cell. A point with * is interpolated, which is least sure for the lowest branches, and can make a real mode imaginary. At ζ = 0 the longitudinal modes have their shift for that direction.", "Wavevectors q are in the reciprocal axes of the conventional cell.", "The remaining notes are on the crystal's structure and ground state.", "The gap in r²SCAN is typically 20 to 30% too narrow, by our tests."], "values": {"has_imaginary_modes": false, "highest_frequency_cm-1": 1257, "optical_frequencies_at_gamma_cm-1": [82, 83, 89, 93, 94, 105, 109, 112, 123, 124, 126, 132, 132, 135, 137, 144, 146, 150, 157, 162, 167, 167, 175, 177, 185, 187, 193, 194, 205, 207, 212, 226, 231, 360, 363, 370, 372, 400, 411, 414, 432, 507, 511, 515, 524, 529, 533, 536, 546, 554, 561, 563, 565, 728, 730, 730, 762, 1007, 1011, 1013, 1014, 1123, 1126, 1130, 1159, 1173, 1181, 1191, 1200], "highest_longitudinal_frequency_at_gamma_cm-1": 1257, "frequencies_at_zone_boundary_cm-1": {"q = (0, 0, 1/2)": [52, 52, 65, 65, 96, 96, 97, 97, 105, 105, 116, 116, 123, 123, 135, 135, 139, 139, 148, 148, 155, 155, 166, 166, 167, 167, 187, 187, 200, 200, 203, 203, 206, 206, 229, 229, 358, 358, 378, 378, 403, 403, 426, 426, 509, 509, 522, 522, 534, 534, 545, 545, 557, 557, 565, 565, 728, 728, 776, 776, 1011, 1011, 1019, 1019, 1124, 1124, 1143, 1143, 1184, 1184, 1198, 1198], "q = (0, 1/2, 0)": [53, 53, 70, 70, 89, 89, 104, 104, 110, 110, 117, 117, 122, 122, 134, 134, 140, 140, 144, 144, 156, 156, 163, 163, 172, 172, 185, 185, 196, 196, 204, 204, 211, 211, 231, 231, 364, 364, 370, 370, 408, 408, 420, 420, 516, 516, 522, 522, 531, 531, 541, 541, 559, 559, 565, 565, 728, 728, 750, 750, 1008, 1008, 1012, 1012, 1128, 1128, 1169, 1169, 1186, 1186, 1203, 1203], "q = (0, 1/2, 1/2)": [60, 60, 87, 87, 87, 87, 102, 102, 114, 114, 114, 114, 130, 130, 135, 135, 143, 143, 150, 150, 163, 163, 166, 166, 170, 170, 174, 174, 194, 194, 196, 196, 209, 209, 227, 227, 364, 364, 373, 373, 405, 405, 422, 422, 512, 512, 518, 518, 537, 537, 539, 539, 559, 559, 564, 564, 730, 730, 761, 761, 1011, 1011, 1011, 1011, 1137, 1137, 1151, 1151, 1185, 1185, 1198, 1198], "q = (1/2, 0, 0)": [61, 82, 83, 86, 90, 97, 99, 99, 108, 113, 117, 121, 122, 122, 138, 139, 140, 145, 150, 158, 159, 161, 161, 170, 173, 178, 180, 184, 190, 199, 199, 204, 209, 211, 225, 239, 353, 369, 369, 378, 399, 405, 414, 420, 508, 511, 517, 525, 527, 531, 536, 540, 562, 566, 571, 576, 730, 732, 735, 786, 1009, 1010, 1012, 1023, 1133, 1133, 1133, 1145, 1173, 1182, 1190, 1238], "q = (1/2, 0, 1/2)": [62, 62, 66, 66, 96, 96, 104, 104, 112, 112, 123, 123, 128, 128, 132, 132, 139, 139, 146, 146, 153, 153, 166, 166, 180, 180, 188, 188, 194, 194, 204, 204, 216, 216, 231, 231, 362, 362, 370, 370, 404, 404, 415, 415, 508, 508, 522, 522, 526, 526, 540, 540, 567, 567, 574, 574, 728, 728, 750, 750, 1011, 1011, 1013, 1013, 1132, 1132, 1137, 1137, 1173, 1173, 1239, 1239], "q = (1/2, 1/2, 1/2)": [70, 70, 90, 90, 97, 97, 103, 103, 116, 116, 122, 122, 126, 126, 136, 136, 141, 141, 150, 150, 158, 158, 172, 172, 183, 183, 187, 187, 191, 191, 194, 194, 205, 205, 232, 232, 362, 362, 369, 369, 404, 404, 412, 412, 514, 514, 518, 518, 527, 527, 538, 538, 569, 569, 571, 571, 732, 732, 745, 745, 1009, 1009, 1012, 1012, 1129, 1129, 1147, 1147, 1178, 1178, 1231, 1231], "q = (1/2, 1/2, 0)": [86, 86, 91, 91, 100, 100, 113, 113, 115, 115, 119, 119, 124, 124, 133, 133, 147, 147, 149, 149, 154, 154, 165, 165, 178, 178, 187, 187, 188, 188, 204, 204, 206, 206, 232, 232, 362, 362, 372, 372, 402, 402, 415, 415, 510, 510, 522, 522, 527, 527, 538, 538, 565, 565, 572, 572, 728, 728, 757, 757, 1008, 1008, 1013, 1013, 1124, 1124, 1157, 1157, 1182, 1182, 1213, 1213]}, "dispersion_cm-1": {"(ζ, 0, 0)": {"ζ = 0": [0, 0, 0, 82, 83, 89, 94, 96, 105, 109, 112, 123, 124, 126, 132, 135, 137, 138, 146, 150, 153, 157, 162, 167, 175, 177, 183, 185, 188, 194, 195, 205, 207, 226, 231, 252, 360, 363, 370, 372, 400, 411, 414, 432, 507, 511, 522, 524, 529, 533, 536, 546, 561, 563, 565, 571, 728, 730, 762, 784, 1011, 1013, 1014, 1020, 1123, 1126, 1140, 1159, 1173, 1191, 1196, 1200], "ζ = 1/4*": [39, 48, 68, 84, 92, 97, 98, 106, 109, 109, 118, 118, 126, 127, 128, 140, 141, 145, 147, 148, 152, 154, 160, 166, 172, 179, 181, 188, 189, 194, 201, 203, 206, 220, 226, 246, 356, 365, 371, 375, 402, 404, 418, 423, 508, 511, 521, 521, 528, 533, 534, 543, 562, 565, 571, 571, 729, 730, 751, 785, 1011, 1012, 1012, 1022, 1127, 1128, 1138, 1153, 1176, 1177, 1194, 1223], "ζ = 1/2": [61, 82, 83, 86, 90, 97, 99, 99, 108, 113, 117, 121, 122, 122, 138, 139, 140, 145, 150, 158, 159, 161, 161, 170, 173, 178, 180, 184, 190, 199, 199, 204, 209, 211, 225, 239, 353, 369, 369, 378, 399, 405, 414, 420, 508, 511, 517, 525, 527, 531, 536, 540, 562, 566, 571, 576, 730, 732, 735, 786, 1009, 1010, 1012, 1023, 1133, 1133, 1133, 1145, 1173, 1182, 1190, 1238]}, "(0, ζ, 0)": {"ζ = 0": [0, 0, 0, 82, 83, 89, 93, 94, 106, 109, 112, 123, 124, 129, 132, 132, 135, 137, 144, 146, 150, 162, 167, 167, 168, 175, 179, 185, 187, 193, 195, 205, 212, 226, 231, 261, 360, 363, 371, 372, 400, 412, 414, 432, 511, 515, 524, 527, 529, 534, 536, 546, 554, 561, 563, 565, 728, 730, 737, 762, 1007, 1011, 1013, 1014, 1126, 1130, 1159, 1173, 1181, 1181, 1200, 1216], "ζ = 1/4*": [28, 38, 67, 77, 88, 92, 95, 96, 101, 110, 110, 121, 123, 127, 132, 133, 133, 137, 143, 154, 157, 160, 165, 167, 169, 175, 183, 186, 189, 189, 197, 201, 209, 226, 228, 249, 361, 366, 368, 372, 403, 412, 414, 428, 513, 516, 523, 525, 528, 534, 537, 544, 556, 562, 562, 566, 728, 730, 741, 758, 1007, 1010, 1013, 1013, 1127, 1129, 1163, 1173, 1181, 1185, 1198, 1212], "ζ = 1/2": [53, 53, 70, 70, 89, 89, 104, 104, 110, 110, 117, 117, 122, 122, 134, 134, 140, 140, 144, 144, 156, 156, 163, 163, 172, 172, 185, 185, 196, 196, 204, 204, 211, 211, 231, 231, 364, 364, 370, 370, 408, 408, 420, 420, 516, 516, 522, 522, 531, 531, 541, 541, 559, 559, 565, 565, 728, 728, 750, 750, 1008, 1008, 1012, 1012, 1128, 1128, 1169, 1169, 1186, 1186, 1203, 1203]}, "(0, 0, ζ)": {"ζ = 0": [0, 0, 0, 82, 83, 89, 94, 94, 105, 109, 112, 123, 124, 126, 132, 135, 137, 143, 146, 150, 157, 161, 162, 167, 168, 175, 177, 185, 193, 194, 205, 207, 209, 226, 231, 233, 360, 363, 370, 372, 400, 411, 414, 432, 507, 511, 524, 529, 529, 533, 543, 546, 554, 561, 563, 565, 728, 730, 762, 783, 1011, 1013, 1014, 1021, 1123, 1126, 1130, 1159, 1173, 1191, 1200, 1201], "ζ = 1/4*": [27, 35, 59, 70, 81, 92, 94, 98, 101, 111, 115, 120, 124, 126, 132, 137, 138, 138, 148, 152, 156, 160, 161, 164, 165, 178, 180, 183, 194, 196, 205, 206, 206, 223, 227, 232, 357, 361, 374, 377, 401, 406, 420, 430, 508, 511, 523, 524, 533, 534, 544, 545, 555, 560, 564, 565, 728, 729, 767, 781, 1011, 1011, 1016, 1020, 1123, 1125, 1134, 1153, 1176, 1192, 1197, 1200], "ζ = 1/2": [52, 52, 65, 65, 96, 96, 97, 97, 105, 105, 116, 116, 123, 123, 135, 135, 139, 139, 148, 148, 155, 155, 166, 166, 167, 167, 187, 187, 200, 200, 203, 203, 206, 206, 229, 229, 358, 358, 378, 378, 403, 403, 426, 426, 509, 509, 522, 522, 534, 534, 545, 545, 557, 557, 565, 565, 728, 728, 776, 776, 1011, 1011, 1019, 1019, 1124, 1124, 1143, 1143, 1184, 1184, 1198, 1198]}}, "density_of_states": {"bin_width_cm-1": 100, "percent_of_modes": [9, 34, 7, 6, 5, 17, 0, 6, 0, 0, 6, 9, 2]}, "mean_frequency_cm-1": 433, "mean_frequency_by_element_cm-1": {"Sr": 133, "P": 640, "O": 495, "F": 343}, "debye_temperature_of_the_mean_frequency_K": 832, "widest_gap_cm-1": 209, "branch_groups": [{"branches": 36, "range_cm-1": [0, 261], "kinetic_energy_percent": {"O": 38, "Sr": 33, "F": 18, "P": 11}}, {"branches": 4, "range_cm-1": [353, 379], "kinetic_energy_percent": {"O": 74, "F": 24}}, {"branches": 4, "range_cm-1": [399, 432], "kinetic_energy_percent": {"O": 74, "F": 24}}, {"branches": 8, "range_cm-1": [506, 546], "kinetic_energy_percent": {"O": 67, "P": 19, "F": 14}}, {"branches": 4, "range_cm-1": [554, 576], "kinetic_energy_percent": {"O": 65, "P": 20, "F": 15}}, {"branches": 4, "range_cm-1": [727, 798], "kinetic_energy_percent": {"F": 51, "P": 42}}, {"branches": 4, "range_cm-1": [1007, 1027], "kinetic_energy_percent": {"O": 91}}, {"branches": 8, "range_cm-1": [1123, 1257], "kinetic_energy_percent": {"O": 56, "P": 44}}], "zero_point_energy_meV_per_atom": 80.6, "vibrational_free_energy_meV_per_atom": {"50 K": 80, "100 K": 78, "200 K": 67, "298 K": 49, "600 K": -39, "1000 K": -209}, "vibrational_entropy_J_per_K_mol_atoms": {"50 K": 1.7, "100 K": 6.2, "200 K": 14.4, "298 K": 20.8, "600 K": 34.7, "1000 K": 46.4}, "isochoric_heat_capacity_J_per_K_mol_atoms": {"50 K": 4.0, "100 K": 9.1, "200 K": 14.4, "298 K": 17.5, "600 K": 22.0, "1000 K": 23.7}, "isochoric_specific_heat_at_298_K_J_per_g_K": 0.567, "mean_on_site_force_constant_N_per_m": {"Sr": 109, "P": 1056, "O": 354, "F": 193}, "rms_displacement_along_one_axis_at_298_K_Å": {"Sr": 0.09, "P": 0.081, "O": 0.111, "F": 0.118}, "rms_displacement_along_one_axis_at_0_K_Å": {"Sr": 0.041, "P": 0.043, "O": 0.063, "F": 0.065}, "rms_displacement_by_axis_at_298_K_Å": {"Sr": {"a": 0.094, "b": 0.082, "c": 0.091}, "P": {"a": 0.08, "b": 0.078, "c": 0.082}, "O": {"a": 0.108, "b": 0.106, "c": 0.11}, "F": {"a": 0.122, "b": 0.131, "c": 0.122}}}, "measured": ["Measured: highest zone-centre phonon 1192 cm⁻¹ (powder, ATR infrared spectroscopy)."], "structure": {"cell": {"a": 6.707, "b": 7.118, "c": 8.724, "beta": 128.26}, "sites": [["Sr", "4e", 0.1651, 0.1376, 0.271], ["P", "4e", 0.2839, 0.6451, 0.1799], ["O", "4e", 0.1152, 0.6831, 0.6172], ["O", "4e", 0.1985, 0.0136, 0.741], ["O", "4e", 0.3529, 0.5994, 0.0494], ["F", "4e", 0.4419, 0.2042, 0.1224]], "relaxed_in": "r²SCAN", "starting_structure": "a calculated one from the Materials Cloud three-dimensional crystals database, as copied in the data set Massive Atomic Diversity"}, "ground_state": {"method": "r²SCAN", "program": "dft", "energy_above_hull_meV_per_atom": 0, "magnetic_order": "none"}, "notes_on_the_results": {"notes": ["The zone's boundary is listed only where a wave doubles the cell. The softest mode there has 61% of its kinetic energy on Sr, 22% on O and 13% on P, and moves the atoms mostly along a. Sr moves furthest."]}, "run_times": {"this_property": ["r²SCAN single point, 37 runs (24 atoms, 32 k-points): 17 to 27 s each on 4 vCPUs (AMD EPYC), summing to 14 min.", "r²SCAN single point, 126 runs (48 atoms, 16 k-points): 13 to 24 s each on 16 vCPUs (AMD EPYC), summing to 37 min.", "r²SCAN DFPT permittivity and Born charges with their ground state (24 atoms, 36 k-points, further k-points of its own for the field's response): 19 s on 16 vCPUs (AMD EPYC).", "phonopy, phonon spectrum and thermal properties from given force constants (24 atoms): 18 s on 4 vCPUs (Intel Xeon).", "phonopy, phonon density of states from given force constants (24 atoms): 6 s on 4 vCPUs (Intel Xeon).", "phonopy, phonon dispersion from given force constants (24 atoms): 2 s on 4 vCPUs (Intel Xeon).", "Together these used 11 vCPU-hours."]}}